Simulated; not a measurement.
{"formula": "Ba2IrPtZn6", "space_group": "Fm-3m", "property": "a calculation that gave no result", "of": {"calculation": "a search for hops corrected by DFT", "settings": {"ion": "Zn", "by": "interstitial", "directions": 3}}, "method": {"name": "a search for hops corrected by DFT, for the crystal as relaxed in r²SCAN", "program": "UPET 0.3.1, and the DFT code"}, "structure": {"cell": {"a": 9.758}, "sites": [["Ba", "8c", 0.25, 0.25, 0.25], ["Ir", "4a", 0, 0, 0], ["Pt", "4b", 0.5, 0.5, 0.5], ["Zn", "24e", 0.2486, 0, 0]], "relaxed_in": "r²SCAN", "starting_structure": "a calculated one from the Alexandria database"}, "ground_state": {"method": "r²SCAN", "program": "dft", "energy_above_hull_meV_per_atom": 0, "magnetic_order": "none"}, "notes_on_the_results": {"notes": ["No barrier is given for interstitial Zn in all three directions, since what the learned potential takes for a saddle is, in DFT, lower than the place that it leads from, so the true saddle wasn't found. The search ran in the learned potential PET-MAD, in a supercell of 80 atoms that repeats every 13.8 Å, with the crystal's lattice held. The interstitial is neutral, since the crystal is a metal. As the potential relaxes it in this supercell, without DFT, the interstitial can rest in several forms. The lowest turned up only along one of the paths, and is at (0.00, 0.25, 0.25), with 4 Zn at 2.57 Å, 2 Ir at 2.76 to 2.80 Å and 2 Ba at 2.98 Å. Form A, which is 0.10 eV higher, is a pair of Zn atoms 2.31 Å apart that share one Zn site. In r²SCAN, the form that turned up along a path is the lowest, and form A is 0.30 eV higher. Energies are counted from the interstitial's lowest form, and the potential's values, in the same supercell, are in brackets. Those values, all of the potential's other figures below and the lengths of the hops come from structures that the potential relaxed and DFT didn't. The hops calculated in r²SCAN are one in which 3 atoms move together, by 2.55, 1.15 and 1.15 Å, with its saddle at 0.22 eV (0.27); one in which 3 atoms move together, by 1.82, 1.16 and 1.15 Å, at 0.33 eV (0.36); one in which the interstitial only turns in place, 2 atoms moving by 1.64 and 1.63 Å, at 0.69 eV (0.46). The potential's own energies, on structures that it relaxed and DFT didn't, give 0.46 eV in this supercell. Taken as they stand, DFT's give a path in all three directions at 0.69 eV. That figure fails a check, so it may be far off, and doesn't count as a value. In the supercell the potential has 0.27 eV for the saddle that limits its own easiest path, and on the same structures, with no atom moved, a second potential, PET-OMat, has 0.60 eV."]}, "run_times": {"this_calculation": ["The learned potential PET-MAD, relaxations and nudged elastic bands for an interstitial's hops, then single points of the smaller cell in PET-OMat (81 atoms, at least 4 paths, minima and saddles relaxed again with 321 atoms): 4.2 min on 16 vCPUs (Intel Xeon).", "The learned potential PET-MAD, finite-difference Hessian to precondition DFT's steps, 5 runs (81 atoms): 52 s to 1.7 min each on 4 vCPUs, summing to 6.9 min.", "r²SCAN single point, 11 runs (81 atoms, 3×3×3 k-mesh): 59 s to 4.4 min each on 16 vCPUs, summing to 25 min.", "Together these used 8.2 vCPU-hours."]}}